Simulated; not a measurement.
{"formula": "Ga2Si2O7", "space_group": "C2/m", "property": "lattice thermal conductivity", "of": {"temperature_K": 300}, "method": {"name": "harmonic phonons by finite displacements in r²SCAN", "program": "Our DFT code for the forces and phonopy 4.13 for the interpolation, with our own scripts for the force constants and sums", "known_error": "In our tests of r²SCAN, 11 of 136 crystals with a measured structure had an imaginary mode, and in 7 crystals whose lowest mode was at 20i to 73i cm⁻¹, VASP's lay within 9 cm⁻¹ of it."}, "notes": ["Wavevectors q are in the reciprocal axes of the conventional cell.", "The remaining notes are on the crystal's structure and ground state.", "The gap in r²SCAN is typically 20 to 30% too narrow, by our tests."], "caution": "Some of these results are doubtful; see the notes after them.", "values": {"conductivity_W_per_m_K": null}, "structure": {"cell": {"a": 6.279, "b": 8.074, "c": 4.669, "beta": 105.13}, "sites": [["Ga", "4g", 0, 0.3111, 0], ["Si", "4i", 0.2248, 0, 0.4043], ["O", "2c", 0, 0, 0.5], ["O", "4i", 0.4077, 0, 0.7284], ["O", "8j", 0.2305, 0.1667, 0.2092]], "relaxed_in": "r²SCAN", "starting_structure": "a calculated one from the Alexandria database"}, "ground_state": {"method": "r²SCAN", "program": "our DFT code", "energy_above_hull_meV_per_atom": 60, "magnetic_order": "none"}, "notes_on_the_results": {"notes": ["No conductivity was calculated, since the Boltzmann equation needs every phonon to be real.", "There are imaginary modes at 1 of the 9 wavevectors that were calculated. The lowest calculated mode is 81i cm⁻¹ at q = (0, 0, 1/2). It has 52% of its kinetic energy on O and 48% on Ga. O moves furthest. So the crystal would distort at 0 K, unless zero-point motion prevents it. Heat can make such a structure stable, which harmonic phonons can't show.", "The remaining notes are on the crystal's structure and ground state.", "Another structure of this formula, one from Alexandria in space group P2_1/c, lies 28 meV per atom below the crystal."]}, "run_times": {"this_property": ["Our DFT code, r²SCAN single point, 23 runs (11 atoms, 128 k-points): 11 to 18 s each on 4 vCPUs (AMD EPYC), summing to 5.1 min.", "Our DFT code, r²SCAN single point, 104 runs: from 8 s (22 atoms, 64 k-points) to 22 s (44 atoms, 32 k-points) on 16 vCPUs, summing to 22 min.", "Our DFT code, r²SCAN DFPT permittivity and Born charges with their ground state (11 atoms, 80 k-points, further k-points of its own for the field's response): 11 s on 16 vCPUs (AMD EPYC).", "phonopy, phonon spectrum and thermal properties from given force constants (11 atoms): 4 s on 4 vCPUs (AMD EPYC).", "phonopy, phonon density of states from given force constants (11 atoms): 3 s on 4 vCPUs (AMD EPYC).", "Together these used 6.3 vCPU-hours."]}}